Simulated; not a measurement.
{"formula": "HgCdCl2", "space_group": "R-3m", "property": "band gap", "method": {"name": "HSE06, without phonons or spin–orbit coupling, but for the values that name the coupling", "program": "dft", "known_error": "In our tests on 150 semiconductors to which it gave 1 to 4 eV, HSE06 missed the measured gap by 0.3 eV on average, and was up to about 1 eV too narrow in ionic ones."}, "notes": ["HSE06's band edges were sought on its k-mesh, at points where the ground state's bands lie at or near their edges, and where its own levels pointed to a narrower gap. So a place that symmetry doesn't fix is usually taken from those bands, and is only rough.", "The change that spin–orbit coupling makes to the gap is from HSE06 made self-consistent with it.", "Coordinates of k are in the reciprocal axes of the conventional cell."], "structure": {"cell": {"a": 3.772, "c": 26.959}, "sites": [["Hg", "3a", 0, 0, 0], ["Cd", "3b", 0, 0, 0.5], ["Cl", "6c", 0, 0, 0.2212]], "relaxed_in": "r²SCAN+rVV10", "starting_structure": "a calculated one from the Alexandria database"}, "values": {"band_gap_eV": 1.78, "gap_type": "indirect", "valence_top_at": "near k = (0.33, 0.32, 0.18)", "conduction_bottom_at": "zone-boundary point k = (0, 0, 1.5)", "least_direct_gap_eV": 3.24, "least_direct_gap_at": "zone-boundary point k = (0.5, 0, 0.5)", "band_gap_with_spin_orbit_eV": 1.78, "least_direct_gap_with_spin_orbit_eV": 3.17}, "ground_state": {"method": "r²SCAN+rVV10", "program": "dft", "energy_above_hull_meV_per_atom": 77, "band_gap_eV": 1.55, "band_gap_with_spin_orbit_eV": 1.54, "magnetic_order": "none"}, "notes_on_the_results": {"notes": ["The remaining notes are on the crystal's structure and ground state.", "The crystal's relaxation began in space group C2/m with 4 atoms in the primitive cell, and ended within 0.03 Å of the higher symmetry of space group R-3m."]}, "run_times": {"this_property": ["HSE06 single point with band energies, 2 runs (4 atoms): 11 s (50 k-points, bands at 2 k-points) and 16 s (100 k-points, bands at 5 k-points) on 16 vCPUs (Intel Xeon).", "HSE06+SOC single point with band energies (4 atoms, 50 k-points, bands at 2 k-points): 38 s on 16 vCPUs (Intel Xeon).", "Together these used 17 vCPU-minutes."]}}